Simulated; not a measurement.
{"formula": "Cs3Ag2YF9", "space_group": "P-3m1", "property": "magnetic ground state among collinear orders", "method": {"name": "r²SCAN", "program": "dft", "known_error": "On oxides and halides that come out as metals without a U in our tests, it told rightly whether a magnet has a net moment or is an antiferromagnet in 25 of 44, and gave moments to 32 of 38 that have no magnetic order. Its competing phases and elements may have used any of our builds. Put on one zero, their energies agreed within 0.13 meV per atom in nine of ten, but about one magnetic run in fifty ended in another state."}, "notes": ["The moments are spins alone, and a site's is that within a sphere whose radius is about 0.4 of its atom's shortest bond.", "A label such as F1 counts that element's sites, in the structure's order.", "Without a U, r²SCAN can turn an insulating oxide or halide with moments into a metal.", "r²SCAN can give a metal moments that are too large, or that the real one lacks, and can choose the wrong order."], "caution": "Some of these results are doubtful; see the notes after them.", "values": {"magnetic_order": "ferromagnetic", "kind_of_order_is_decided_in_this_method": false, "net_moment_μB_per_formula_unit": 1.0, "magnetisation_T": 0.041, "site_moments_μB": {"Ag": 0.31, "F1": 0.1}, "spin_polarisation_at_fermi_level_percent": -100, "whole_band_gap_of_the_insulating_spin_eV": 4.05, "list_of_orders": [{"order": "parallel spins", "energy_meV_per_magnetic_atom": 0}, {"order": "spins opposed in none of the Ag–Ag pairs at 4.51 Å and all at 6.49 Å", "energy_meV_per_magnetic_atom": 0.0}, {"order": "spins opposed in 1/6 of the Ag–Ag pairs at 4.51 Å and 1/3 at 6.49 Å", "energy_meV_per_magnetic_atom": 18.2}, {"order": "spins opposed in 1/3 of the Ag–Ag pairs at 4.51 Å and 2/3 at 6.49 Å", "energy_meV_per_magnetic_atom": 32}]}, "structure": {"cell": {"a": 6.396, "c": 7.928}, "sites": [["Cs", "1a", 0, 0, 0], ["Cs", "2d", "1/3", "2/3", 0.31], ["Ag", "2d", "1/3", "2/3", 0.8365], ["Y", "1b", 0, 0, 0.5], ["F", "3e", 0.5, 0, 0], ["F", "6i", 0.1599, 0.8401, 0.658]], "relaxed_in": "r²SCAN", "starting_structure": "a calculated one from the Alexandria database"}, "ground_state": {"method": "r²SCAN", "program": "dft", "energy_above_hull_meV_per_atom": 11}, "notes_on_the_results": {"notes": ["By their coarse meshes of k-points, the list's energies can be several meV off.", "The polarisation is averaged over about 0.1 eV, and is negative since it favours the minority spin.", "The magnetic order is undecided, since the lowest states are too close to rank with confidence. One of them has opposed spins and no net moment, and the values are for another. The pairs that F bridges at over 140° are Ag–F–Ag at 4.51 Å (180°).", "This is the lowest state found from 12 collinear starts. The list's distances and energies, per Ag, are from rougher runs with fewer k-points, on the structure relaxed from parallel spins. With the full k-points, and relaxed only where that promised a gain, the best other state lies 0.8 meV per Ag higher. The list leaves out further states, from +32 up.", "The Ag ions lie on a symmetry axis and, by a rough count from the net moment, may have their d level partly filled. Uniform strains that split it led to no clearly lower state, but no run started from a Jahn–Teller distortion that alternates from ion to ion. So r²SCAN could have missed a gap that needs such a distortion, or an order of the orbitals or charges.", "The ground state's Fermi level lies about 0.2 eV below a gap of about 3.5 eV, with 1 hole between them for every 15 atoms. It is a half-metal, with its gap in the majority spin."]}}